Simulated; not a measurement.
{"material": "AlN with Sr on 25% of the cation sites and Si on 25% of the cation sites, stress-free", "series": ["AlN with 12 X on cation sites and 12 Si on cation sites, in a cell of 48 formula units, stress-free: the element X changes", "AlN with 12 Sr on cation sites and 12 X on cation sites, in a cell of 48 formula units, stress-free: the element X changes", "AlN with n Sr on cation sites and n Si on cation sites, in a cell of 48 formula units, stress-free: the number n changes"], "method": "Plane-wave PAW DFT in our DFT code, with static nuclei, in a neutral periodic cell of 48 formula units, Al24Sr12Si12N48. Structures were searched with the learned potential PET-MAD, which also proposed the steps, and relaxed on r²SCAN+rVV10's forces at the k-point (¼, ¼, ¼). Values in r²SCAN, PBEsol and LDA are each relaxed again in that functional, on its own lattice, and HSE06's are single points on the r²SCAN+rVV10 structures. Energies, gaps and charges are taken on four k-points that include Γ, after a search for lower electronic states, which also tries spin in the main method, and in the others if the gap is narrow. A gap is between the last filled and the first empty level there, a defect's included. The smooth cutoff is centred at 570 eV. The cell's size and c/a are free, and it keeps its hexagonal or cubic shape. The cations are in one fixed quasi-random arrangement. Coordinations are Hoppe's effective ones, with their weighted bond lengths. Rock salt and zinc blende have a quasi-random arrangement of their own. Two cells' levels are lined up by the mean electrostatic potential at their N atoms. There is no vibrational, surface or interface energy.", "known_errors": ["The checks against measurements give mean differences, for r²SCAN+rVV10 unless another method is named. Our marks were set beforehand. A value's is in brackets, and changes between compositions or stresses have to be within 50% of their size, with 80% going the right way.", "The lattice constant a, against AlScN and GaScN films: 0.8% off on 13 values (mark 1%); the changes are 31% off; 9 of 9 go the right way. This met our marks.", "The ratio c/a, against AlScN, AlBN, GaScN and ZnMgO films: 0.9% off on 20 values (mark 1.5%); the changes are 33% off; 12 of 12 go the right way. This met our marks.", "The HSE06 gap, against AlScN, AlBN, AlYN and ZnMgO films: 12% off on 13 values (mark 10%); the changes are 39% off; 7 of 8 go the right way. This missed our marks.", "The dopant's share past which rock salt is lower than wurtzite, against where it first appears in films: 33% off on 4 values (mark 25%). This missed our marks. It's 49% against 35 to 40% in AlScN, 37% against 58% in ZnMgO, and 19% against 30% in AlCrN.", "Other dopants weren't checked, nor the effects of vacancies or strain.", "VASP's r²SCAN+rVV10 differs by 1% on 7 energies (of 339 meV per formula unit on average).", "In undoped crystals, on 33 energies (of 350 meV per formula unit on average), the differences from the RPA are 3% for r²SCAN+rVV10, 5% for r²SCAN, 9% for PBEsol, 6% for LDA and 4% for HSE06.", "A doped cell's stress-free phases are searched twice, the second time harder. So a lower form may remain.", "Another quasi-random arrangement of the dopants changed 36 energies between phases by 5% on average, and 27 meV per formula unit at most."], "phases": {"wurtzite": {"search": "PET-MAD relaxed 27 starts, of which 0 kept this phase, and r²SCAN+rVV10 refined 2.", "not_found": "In r²SCAN+rVV10 it had 1 of its 24 columns turn over. It ended with a mean buckling of 0.58 Å, 2 columns flat, and its atoms 0.34 Å rms sideways from their sites."}, "rock salt": {"search": "PET-MAD relaxed 27 starts, of which 0 kept this phase, and r²SCAN+rVV10 refined 2.", "not_found": "In r²SCAN+rVV10 it distorted past our own limit of 0.40 Å rms. It ended 1.09 Å rms from that lattice's sites."}, "zinc blende": {"search": "PET-MAD relaxed 27 starts, of which 0 kept this phase, and r²SCAN+rVV10 refined 2.", "not_found": "In r²SCAN+rVV10 it distorted past our own limit of 0.40 Å rms. It ended 0.47 Å rms from that lattice's sites."}}, "r²SCAN+rVV10_structure_of_the_wurtzite_start's_end": {"cell_A": [[9.851, 0.0, 0.0], [0.0, 11.375, 0.0], [0.0, 0.0, 10.414]], "fractional_positions": {"Al": "0.9943 0.9917 0.9924; 0.1673 0.2476 0.9979; 0.9850 0.0085 0.5018; 0.1486 0.2534 0.5085; 0.9747 0.1741 0.7480; 0.1360 0.4043 0.7509; 0.9863 0.6554 0.2521; 0.0025 0.5057 0.5089; 0.0040 0.6522 0.7413; 0.3383 0.1668 0.2570; 0.5168 0.4238 0.2013; 0.4978 0.2555 0.4929; 0.5164 0.9274 0.2633; 0.5318 0.8995 0.7504; 0.8205 0.2724 0.9879; 0.6767 0.0031 0.4950; 0.8337 0.2567 0.5017; 0.6705 0.1631 0.7379; 0.8338 0.4247 0.7407; 0.6757 0.5063 0.0098; 0.8138 0.9149 0.2666; 0.6588 0.5059 0.5007; 0.8421 0.7582 0.4951; 0.6805 0.6688 0.7357", "Sr": "0.9766 0.1621 0.2255; 0.1746 0.4175 0.2489; 0.1500 0.9111 0.2399; 0.1301 0.8957 0.7512; 0.3533 0.9863 0.9874; 0.3382 0.9929 0.4987; 0.3254 0.1553 0.7368; 0.5310 0.3929 0.7671; 0.3266 0.4998 0.9779; 0.3518 0.6800 0.7443; 0.7016 0.0166 0.0060; 0.8361 0.7573 0.9939", "Si": "0.9920 0.4952 0.9936; 0.1741 0.7374 0.0203; 0.1498 0.7492 0.4974; 0.5087 0.2587 0.0141; 0.5088 0.7422 0.0006; 0.3428 0.6642 0.2598; 0.3243 0.4481 0.5435; 0.5193 0.7585 0.4913; 0.6586 0.1784 0.2610; 0.8192 0.4281 0.2475; 0.6660 0.6701 0.2604; 0.8365 0.9293 0.7304", "N": "0.9285 0.9697 0.1510; 0.1930 0.2229 0.1679; 0.9919 0.1727 0.4536; 0.1666 0.4244 0.4775; 0.9555 0.0264 0.6714; 0.1199 0.2560 0.6870; 0.9867 0.1666 0.9438; 0.1139 0.3995 0.9424; 0.9542 0.5051 0.1666; 0.1705 0.6937 0.1883; 0.0026 0.6617 0.4329; 0.1200 0.8948 0.4761; 0.9898 0.4973 0.6889; 0.1444 0.7071 0.6499; 0.0479 0.6383 0.9350; 0.1360 0.8803 0.9940; 0.3656 0.0078 0.2325; 0.5100 0.2447 0.1993; 0.3218 0.2078 0.4378; 0.4871 0.4262 0.4833; 0.3596 0.9470 0.7360; 0.5269 0.2146 0.6542; 0.3561 0.2260 0.9490; 0.5368 0.4056 0.0213; 0.3791 0.5262 0.2201; 0.5202 0.7473 0.1881; 0.3372 0.7157 0.4240; 0.5464 0.8964 0.4345; 0.3085 0.4642 0.7040; 0.5511 0.7564 0.6516; 0.3399 0.7129 0.9793; 0.5603 0.8668 0.9290; 0.6679 0.0265 0.2368; 0.7827 0.2877 0.1799; 0.6721 0.1834 0.4285; 0.8342 0.4245 0.4212; 0.6807 0.9957 0.6864; 0.8192 0.2640 0.6900; 0.6532 0.2098 0.9224; 0.8338 0.4376 0.9332; 0.6799 0.5211 0.2047; 0.8161 0.7438 0.2337; 0.6508 0.6640 0.4291; 0.8334 0.9196 0.4448; 0.7026 0.5207 0.6707; 0.8458 0.7620 0.6884; 0.6190 0.6381 0.9225; 0.8745 0.9278 0.8837"}}, "run_times": ["one phase's search with PET-MAD, and its r²SCAN+rVV10 relaxations in our DFT code, 6 runs (96 atoms): 283 to 1,143 s each on 8 vCPUs (AMD EPYC, AMD EPYC 9755, Intel Xeon).", "r²SCAN+rVV10 single points in our DFT code, with a search for lower electronic states and Bader charges (96 atoms): 289 s on 8 vCPUs (AMD EPYC 9755)."]}